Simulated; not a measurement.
{"formula": "NaI3O8", "space_group": "P-4", "property": "point defect", "of": {"defect": "Mg on Na's site", "site": ["Na", "1c", 0.5, 0.5, 0]}, "method": {"name": "HSE06 supercell at one k-point, with the atoms held where r²SCAN left them after a search in PBEsol, and corrected for its size", "program": "VASP 6.6.1, with our DFT code for the band gap and the permittivities, and pydefect 0.10.1 for the correction"}, "notes": ["Charges from +1 to −1 were calculated, in a supercell of 48 atoms whose images lie 10.0 Å apart. There, at one mean-value k-point, away from Γ, VASP relaxed twelve defect structures with PBEsol, and then, with r²SCAN, the best at each charge that the defect held. A relaxation stops, often at its first step in the second functional, once it is predicted to gain under 4 meV more in the first or 8 meV in the second, and that gain is counted. One that runs out of steps may have up to 50 meV left. The size correction (after Kumagai and Oba) uses a static permittivity of 7.1 to 17.6 by axis. Of two sites it is on the one that is lowest at a charge of +1, by 0.08 eV in PBEsol. Its other charges were started only there, and on another site its levels may differ.", "This Mg has its usual valence at a charge of +1, so at −1 the last electrons may be trapped on the host's atoms beside it, or lie in its own 3s shell. Only the nearest neighbours are listed, so longer bonds may be left out.", "The remaining notes are on the crystal's structure and ground state.", "The gap in r²SCAN is typically 20 to 30% too narrow, by our tests."], "caution": "Some of these results are doubtful; see the notes after them.", "structure": {"cell": {"a": 8.15, "c": 5.766}, "sites": [["Na", "1a", 0, 0, 0], ["Na", "1c", 0.5, 0.5, 0], ["I", "2g", 0, 0.5, 0.1059], ["I", "4h", 0.23, 0.2482, 0.613], ["O", "4h", 0.0133, 0.2257, 0.6583], ["O", "4h", 0.0891, 0.7343, 0.1412], ["O", "4h", 0.1675, 0.4472, 0.3017], ["O", "4h", 0.2682, 0.4272, 0.7873]], "relaxed_in": "r²SCAN", "starting_structure": "a calculated one from the Materials Project"}, "values": {"host_band_gap_eV": 4.65, "stable_charges": [1, -1], "transition_levels": [{"charges": "+1/-1", "above_valence_band_eV": 2.73, "below_conduction_band_eV": 1.92}]}, "ground_state": {"method": "r²SCAN", "program": "our DFT code", "energy_above_hull_meV_per_atom": 0, "magnetic_order": "none"}, "notes_on_the_results": {"notes": ["VASP then ran HSE06 on three of the defect's structures and on the perfect cell, with the atoms held. Those are the states that were stable in r²SCAN or might become so, and the hybrid hasn't tested any other charge. The valence-band top is the perfect cell's highest level, moved by r²SCAN's step from its k-point to the true top, and the gap of 4.6 eV is HSE06's by our DFT code. These values leave out spin–orbit coupling, which narrows the ground state's gap by 0.09 eV.", "As the Fermi level rises through the gap, the defect's charge goes from +1 to −1. (+1/−1) lies 2.73 eV above the valence-band top and 1.92 eV below the conduction-band bottom. It takes more than one electron at once (negative U), and there the charge 0 lies 0.71 eV higher.", "Counting from the valence-band top, the study from r²SCAN's energies, in the same gap, has (+1/−1) at 2.71 eV.", "At a charge of +1, it has 4 O at 2.01 Å, where Na had 4 O at 2.33 Å. At a charge of −1, it has 4 O at 1.99 to 2.03 Å, where Na had 4 O at 2.33 Å, and lies 0.4 Å off the site, and one O atom has moved 1.3 Å towards the defect's site.", "HSE06 often makes so wide a gap too narrow, by a few tenths of an eV or, in the widest, by over 2 eV, so levels may lie further from one edge or both than is given, and one just inside the true gap may be missed."], "on_the_method": {"known_error": "Twenty donors' levels were 0.13 eV from measured ones on average, but the eight deeper than 0.1 eV were 0.3 off and the worst 1.2."}}, "run_times": {"this_property": ["Our DFT code, r²SCAN single point (24 atoms, 24 k-points): 20 s on 4 vCPUs (Intel Xeon).", "Our DFT code, HSE06 single point with band energies (24 atoms, 16 k-points, bands at 2 k-points): 1.9 min on 16 vCPUs (AMD EPYC).", "Our DFT code, r²SCAN single point with band energies (24 atoms, 54 k-points, bands at 4 k-points): 25 s on 4 vCPUs (AMD EPYC).", "Our DFT code, r²SCAN DFPT Γ-point phonons, permittivity and Born charges with their ground state (24 atoms, 24 k-points, 96-point k-mesh for the field's response in a reduced basis): 22 min on 16 vCPUs (Intel Xeon).", "pydefect, finite-size charge corrections, 13 runs: 1 to 4 s each on 4 vCPUs, summing to 23 s.", "Its runs, timed or not, include those on the perfect crystal, and the semilocal search for the defect's structures."]}}